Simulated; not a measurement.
{"material": "amorphous Zn₇₂Sn₁₈Hf₁₀ oxide", "family": "amorphous oxide semiconductors", "design": {"base": "Zn", "second": "Hf", "second_percent": 10, "third": "Sn", "third_percent": 18, "fourth": null, "fourth_percent": 0}, "nominal_atomic_percent": {"Hf": 4.39, "O": 56.14, "Sn": 7.89, "Zn": 31.58}, "method": "One cell of this glass, which learned potentials quenched from the melt and DFT then relaxed. One cell's values scatter about the glass's. Springs kept the hot anions from pairing. So fast a quench leaves more disorder than a real glass has, and the composition may really crystallise or unmix. VASP then calculated the cells in r²SCAN+rVV10 at one k-point, without spin. A cell counts as relaxed if no force is over 0.15 eV/Å. A learned potential proposes how the ions follow a strain or a field, and directions in which it slides are pinned. That can leave one cell's modulus a fifth too high. The moduli are Voigt's averages, an upper bound. Neighbours are counted within 1.32 times the cation's usual distance to its three nearest anions, and their means are over the cations. The mean bond length averages each kind of bond's median. The formation energy is from the elements' crystals and molecules, whose runs had their own cutoff and k-meshes, with no correction. The electrons' responses are plain r²SCAN's. ε∞ is from our DFT code, by perturbation theory on a 3×3×3 mesh, with the cells as VASP had relaxed them. The ions' part of κ is VASP's, with Born charges from a finite field at one k-point. The spectrum is VASP's, of independent electrons on a 3×3×3 mesh, with the empty bands raised by HSE06's shift. Tauc's line is fitted where α is 30,000 to 200,000 per cm, and no gap is given where it ends well below the cells' lowest transitions. The index is at 633 nm, from our DFT code's ε∞, with that spectrum's dispersion.", "check_against_measurements": {"summary": "Against measurements on dense films and bulk glasses of oxides and oxynitrides, this method's mean error, and its root-mean-square error in a change, were: density 1% low and 5% (45 cases); Young's modulus 18% low and 21% (29 cases); index 1% high and 3% (34 cases); dielectric constant κ 3% low and 37% (76 cases); Tauc gap 13% low and 23% (31 cases, and 1 with no value). Over amorphous materials of all sorts, they were 1% high and 2% for 50 bond lengths, and 1% high and 13% for 53 coordination numbers. No formation energy or thermal conductivity was compared. Those cases had ε∞ from VASP's finite field at one k-point, so the index and κ with our DFT code's ε∞ haven't been compared with measurements.", "properties": {"density": {"bar": "met", "least_change_taken_as_resolved": "12%"}, "Young's modulus": {"bar": "missed, with an error in a change of 21% (23% among films), against a bar of 11% and 64% for predicting no change", "least_change_taken_as_resolved": "26%"}, "refractive index": {"bar": "missed, with an error in a change of 4.1% among films, against a bar of 3.5% and 19% for predicting no change", "least_change_taken_as_resolved": "7%"}, "dielectric constant κ": {"bar": "missed, with an error in a change of 37% (45% among films), against a bar of 15% and 90% for predicting no change", "least_change_taken_as_resolved": "57%"}, "mean bond length": {"bar": "missed, with an error in a change of 2.7% among films, against a bar of 2% and 22% for predicting no change", "least_change_taken_as_resolved": "4%"}, "mean coordination number": {"bar": "missed, with an error in a change of 13% (15% among films), against a bar of 10% and 69% for predicting no change", "least_change_taken_as_resolved": "17%"}}}, "atoms_in_the_cell": {"Hf": 4, "O": 55, "Sn": 8, "Zn": 31}, "density_g_per_cm3": 6.404, "youngs_modulus_gpa": 109.417, "mean_coordination": 4.884, "mean_bond_length_angstrom": 2.027, "formation_energy_ev_per_atom": -1.889, "static_dielectric_constant": 15.171, "refractive_index": 2.095, "bulk_modulus_gpa": 120.969, "shear_modulus_gpa": 40.547, "electronic_dielectric_constant": 4.202, "hse06_gap_between_levels_at_gamma_ev": 2.859, "failures": [], "structure_from_the_learned_potential": {"cubic_cell_side_angstrom": 10.657, "positions_angstrom": {"Hf": [[3.487, 5.998, 0.588], [1.265, 5.969, 3.135], [1.182, 2.999, 4.636], [2.198, 8.151, 7.958]], "O": [[9.198, 9.946, 9.758], [7.014, 3.646, 1.937], [6.003, 7.409, 8.295], [9.283, 0.448, 6.741], [5.589, 6.494, 0.937], [7.231, 2.684, 6.726], [6.109, 9.481, 0.018], [0.124, 7.256, 2.093], [6.783, 0.998, 1.645], [5.54, 5.514, 4.316], [8.652, 9.199, 2.108], [9.338, 7.609, 7.277], [0.914, 8.02, 9.489], [7.806, 0.606, 4.222], [2.308, 4.699, 4.866], [0.934, 10.344, 3.048], [2.253, 7.652, 4.099], [1.7, 2.206, 0.592], [2.521, 2.227, 3.36], [9.411, 3.952, 0.73], [4.599, 2.073, 8.671], [3.174, 5.53, 2.553], [4.07, 0.561, 0.349], [7.224, 4.056, 9.818], [2.223, 3.749, 8.533], [0.289, 4.16, 3.041], [3.104, 8.022, 1.158], [10.378, 3.554, 6.191], [3.79, 9.506, 8.591], [10.217, 5.001, 8.533], [4.228, 4.197, 0.131], [7.256, 1.447, 9.66], [2.294, 1.891, 6.082], [3.261, 6.617, 9.23], [6.448, 10.338, 7.965], [1.455, 9.475, 6.619], [5.07, 4.374, 7.098], [1.365, 6.461, 7.105], [7.991, 3.416, 4.298], [10.54, 6.258, 4.734], [1.511, 5.403, 0.489], [9.489, 1.156, 1.275], [8.006, 5.415, 6.315], [1.514, 10.169, 0.439], [3.866, 7.535, 6.683], [6.984, 8.56, 5.888], [10.3, 1.619, 4.325], [8.408, 7.037, 10.22], [3.745, 10.545, 2.944], [9.812, 9.167, 4.569], [5.143, 2.763, 4.456], [8.144, 6.348, 2.835], [4.801, 10.281, 5.507], [0.257, 1.416, 8.645], [5.639, 8.628, 3.037]], "Sn": [[2.266, 0.783, 1.912], [5.261, 9.036, 7.014], [7.974, 2.458, 0.611], [8.765, 2.033, 5.591], [6.483, 4.213, 5.519], [10.08, 5.714, 6.601], [9.569, 0.046, 3.114], [5.405, 0.41, 9.49]], "Zn": [[3.487, 3.019, 7.227], [6.586, 2.122, 3.255], [1.086, 8.3, 0.826], [6.201, 6.752, 2.924], [6.446, 7.607, 10.211], [4.605, 6.03, 7.957], [3.306, 9.43, 10.51], [6.416, 9.796, 4.412], [9.275, 7.489, 3.873], [3.849, 1.128, 4.702], [7.429, 7.02, 7.099], [7.925, 10.127, 0.591], [0.652, 3.72, 1.08], [9.658, 8.176, 9.129], [5.382, 10.27, 1.787], [8.766, 4.475, 2.777], [6.03, 4.624, 0.602], [4.048, 4.266, 3.736], [1.484, 5.504, 9.131], [8.342, 0.389, 8.401], [0.059, 0.568, 10.346], [3.674, 8.516, 3.078], [6.299, 3.133, 8.403], [0.379, 3.201, 8.127], [1.152, 9.177, 4.687], [8.938, 7.399, 1.349], [8.835, 5.146, 9.887], [2.73, 6.419, 5.602], [3.169, 2.773, 10.046], [8.843, 9.276, 6.227], [1.025, 0.594, 7.129]]}}, "structure_relaxed_by_dft": {"cubic_cell_side_angstrom": 10.582, "positions_angstrom": {"Hf": [[3.494, 5.975, 0.599], [1.259, 5.934, 3.055], [1.171, 2.975, 4.579], [2.186, 8.096, 7.875]], "O": [[9.154, 9.879, 9.693], [6.958, 3.623, 1.943], [5.958, 7.338, 8.236], [9.276, 0.441, 6.686], [5.549, 6.456, 0.94], [7.181, 2.635, 6.694], [6.037, 9.416, 0.014], [0.074, 7.244, 2.095], [6.73, 0.99, 1.628], [5.465, 5.478, 4.324], [8.537, 9.142, 2.106], [9.288, 7.551, 7.215], [0.914, 7.891, 9.418], [7.752, 0.605, 4.202], [2.285, 4.651, 4.832], [0.946, 10.273, 3.001], [2.228, 7.587, 4.057], [1.648, 2.168, 0.552], [2.534, 2.253, 3.285], [9.342, 3.924, 0.693], [4.536, 2.04, 8.583], [3.195, 5.504, 2.557], [4.03, 0.585, 0.36], [7.145, 4.039, 9.739], [2.208, 3.781, 8.485], [0.266, 4.12, 3.008], [3.082, 7.971, 1.179], [10.318, 3.518, 6.145], [3.784, 9.461, 8.523], [10.149, 4.991, 8.48], [4.174, 4.144, 0.144], [7.201, 1.435, 9.588], [2.278, 1.859, 6.019], [3.246, 6.592, 9.187], [6.447, 10.245, 7.899], [1.442, 9.423, 6.566], [5.02, 4.326, 7.047], [1.373, 6.42, 7.027], [7.946, 3.397, 4.274], [10.464, 6.191, 4.666], [1.478, 5.422, 0.598], [9.424, 1.163, 1.283], [7.967, 5.346, 6.28], [1.516, 10.082, 0.41], [3.849, 7.477, 6.631], [6.953, 8.467, 5.824], [10.234, 1.6, 4.277], [8.327, 7.001, 10.133], [3.728, 10.469, 2.956], [9.753, 9.114, 4.532], [5.112, 2.722, 4.454], [8.068, 6.293, 2.823], [4.781, 10.196, 5.469], [0.219, 1.431, 8.597], [5.614, 8.559, 3.017]], "Sn": [[2.286, 0.775, 1.874], [5.251, 8.953, 6.951], [7.909, 2.447, 0.608], [8.713, 2.018, 5.555], [6.437, 4.175, 5.487], [10.033, 5.666, 6.534], [9.507, 0.042, 3.084], [5.35, 0.393, 9.395]], "Zn": [[3.431, 3.017, 7.159], [6.532, 2.095, 3.242], [1.065, 8.241, 0.826], [6.14, 6.681, 2.935], [6.385, 7.559, 10.133], [4.558, 5.96, 7.916], [3.296, 9.344, 10.428], [6.4, 9.729, 4.364], [9.196, 7.44, 3.854], [3.811, 1.106, 4.697], [7.393, 6.945, 7.064], [7.862, 10.065, 0.567], [0.642, 3.684, 1.06], [9.596, 8.118, 9.061], [5.345, 10.187, 1.788], [8.734, 4.447, 2.767], [5.969, 4.58, 0.613], [4.006, 4.177, 3.692], [1.434, 5.54, 9.128], [8.316, 0.409, 8.337], [0.078, 0.602, 10.3], [3.663, 8.449, 3.091], [6.233, 3.106, 8.341], [0.383, 3.206, 8.091], [1.157, 9.118, 4.64], [8.828, 7.349, 1.337], [8.746, 5.121, 9.795], [2.761, 6.353, 5.528], [3.132, 2.729, 9.957], [8.793, 9.204, 6.189], [0.952, 0.607, 7.058]]}}, "run_times": ["r²SCAN response to a field in our DFT code, 4 runs (98 atoms): 30 to 44 s each on one H100."]}